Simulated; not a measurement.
{"formula": "BAs", "space_group": "F-43m", "property": "the gap in a hybrid made for molecules, with unscreened exchange at long range", "method": {"name": "a long-range corrected hybrid, starting from the crystal as relaxed in r²SCAN", "program": "dft", "settings": {"hybrid": "CAM-B3LYP"}, "run_in": "CAM-B3LYP", "as_run": ["The DFT code calculated the crystal as relaxed in r²SCAN, with no atom moved, in CAM-B3LYP, which has 19% exact exchange at short range and 65% at long range, with parameters fitted to molecules."], "in_general": "CAM-B3LYP (Yanai et al., 2004) and LC-ωPBE (Vydrov and Scuseria, 2006) lack a crystal's screening. Spin–orbit coupling and zero-point motion are left out. Allowing for those, in our tests CAM-B3LYP's gaps were 1 to 3 eV too wide in semiconductors and main-group oxides, and LC-ωPBE's 4 to 5, reaching 5 and 7 with partly filled d shells. CAM-B3LYP was within about 1 eV in alkali halides and alkaline-earth fluorides. The DFT code gives the levels and the moments. Our own scripts find the band edges, taking levels between the k-mesh's points from a like hybrid of shorter range."}, "notes": ["The DFT code calculated the crystal as relaxed in r²SCAN, with no atom moved, in CAM-B3LYP, which has 19% exact exchange at short range and 65% at long range, with parameters fitted to molecules."], "values": {"band_gap_by_CAM-B3LYP_in_eV": 4.6}, "structure": {"cell": {"a": 4.784}, "sites": [["B", "4a", 0, 0, 0], ["As", "4c", 0.25, 0.25, 0.25]], "relaxed_in": "r²SCAN", "starting_structure": "a measured one from the Crystallography Open Database"}, "notes_on_the_results": {"notes": ["Band gap (CAM-B3LYP): 4.60 eV, indirect, from Γ to a point near k = (0.78, 0, 0). The least direct gap is 6.82 eV, at Γ. r²SCAN's own gap is 1.38 eV, and its least direct gap is 3.44 eV. Here k is in the reciprocal axes of the conventional cell."]}, "run_times": {"this_calculation": ["CAM-B3LYP single point (2 atoms, 8×8×8 k-mesh): 3 s on 16 vCPUs (Intel Xeon).", "The DFT code, double-range-separated hybrid single point with band energies (2 atoms, 8×8×8 k-mesh, bands at 2 k-points): 6 s on 16 vCPUs (Intel Xeon).", "Together these used 2.4 vCPU-minutes."]}}